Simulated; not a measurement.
{"formula": "Y2Fe2Al2C", "space_group": "C2/m", "property": "relaxed structure and formation energy", "method": {"name": "r²SCAN", "program": "dft", "known_error": "On magnetic metals in our tests, it missed measured formation enthalpies by 0.08 eV per atom and volumes by 2% on average. Its competing phases and elements may have used one too. Put on one zero, their energies agreed within 0.13 meV per atom in nine of ten, but about one magnetic run in fifty ended in another state."}, "notes": ["A learned potential took the relaxation's first steps, and DFT finished it. No distortion of lower symmetry was looked for, except any that an order of spins or orbitals brings, so the crystal may be unstable against one.", "The hull is built from a list of measured and predicted phases of these elements, in the same method. Most of those were relaxed by a learned potential and then loosely by DFT, which in a few left the potential's cell as it was.", "In our tests the cohesive energies of 22 transition metals missed by 0.4 eV per atom on average, and a compound carries its elements' errors in proportion.", "The states at the Fermi level are averaged over about 0.1 eV.", "Our list of phases has no other structure of this formula, so none was compared.", "r²SCAN puts the magnetic metals Cr, Fe and Co too low in energy beside many of their compounds, so one that has been made can seem unstable, most of all where that element is among its competing phases. In our tests, the formation energies of CoSb, Co₂P, Zr₂Co, HfCo₂, FeGe, FeSi and Cr₃Si lay about 0.1 to 0.2 eV per atom above measured ones, but those of Pt's alloys with Cr or Fe (CrPt₃, FePt, FePt₃ and Fe₃Pt) lay about as far below.", "r²SCAN can give a metal moments that are too large, or that the real one lacks, and can choose the wrong order."], "caution": "Some of these results are doubtful; see the notes after them.", "structure": {"cell": {"a": 12.335, "b": 3.615, "c": 7.455, "beta": 133.16}, "sites": [["Y", "4i", 0.4347, 0, 0.1428], ["Fe", "4i", 0.1908, 0, 0.3192], ["Al", "4i", 0.1421, 0, 0.6072], ["C", "2a", 0, 0, 0]], "relaxed_in": "r²SCAN", "before_relaxation": {"source": "a calculated one, made by putting other elements into a structure from the Materials Project or the Crystallography Open Database and relaxing it with the learned potential PET-OMat", "space_group": "C2/m", "cell": {"a": 10.852, "b": 4.024, "c": 7.017, "beta": 129.48}, "sites": [["Y", "4i", 0.4453, 0, 0.1732], ["Fe", "4i", 0.1925, 0, 0.2922], ["Al", "4i", 0.1645, 0, 0.6055], ["C", "2a", 0, 0, 0]]}}, "values": {"formation_energy_eV_per_atom": -0.334, "energy_above_hull_meV_per_atom": 73, "cohesive_energy_eV_per_atom": 4.96, "band_gap_eV": 0.0, "states_at_fermi_level_per_eV_per_atom": 0.41, "unenhanced_sommerfeld_coefficient_mJ_per_K2_per_mol_of_atoms": 0.98, "density_g_per_cm3": 4.87, "volume_Å3_per_atom": 17.32, "magnetic_order": "antiferromagnetic", "kind_of_order_is_decided_in_this_method": true, "net_moment_μB_per_formula_unit": 0.0, "dimensions_of_bonding": 3, "is_polar": false, "nearest_neighbours_Å": {"Fe–C": 1.88, "Y–C": 2.49, "Fe–Al": 2.5}, "neighbours": {"Y": "2 C at 2.49 Å (93° apart), 5 Al (1 at 3.04, 2 at 3.11 and 2 at 3.17 Å), 5 Fe (2 at 3.05, 2 at 3.20 and 1 at 3.48 Å) and 3 Y (1 at 3.44 and 2 at 3.62 Å)", "Fe": "1 C at 1.88 Å, 3 Al (2 at 2.50 and 1 at 2.59 Å), 2 Fe at 2.70 Å and 4 Y (2 at 3.05 and 2 at 3.20 Å)", "Al": "3 Fe (2 at 2.50 and 1 at 2.59 Å), 1 Al at 2.68 Å and 5 Y (1 at 3.04, 2 at 3.11 and 2 at 3.17 Å)", "C": "2 Fe at 1.88 Å (180° apart) and 4 Y at 2.49 Å [CFe₂Y₄ octahedron]"}, "lowest_mixture_of_other_formulas": [{"formula": "Fe3Al", "space_group": "R-3m", "share_of_atoms": 0.381, "formation_energy_eV_per_atom": -0.188, "structure_is_from": "our own calculations"}, {"formula": "Y3AlC3", "space_group": "Pmma", "share_of_atoms": 0.233, "formation_energy_eV_per_atom": -0.519, "structure_is_from": "the Materials Project"}, {"formula": "Y3AlC", "space_group": "Pm-3m", "share_of_atoms": 0.214, "formation_energy_eV_per_atom": -0.534, "structure_is_from": "the Materials Project"}, {"formula": "YAl2", "space_group": "Fd-3m", "share_of_atoms": 0.171, "formation_energy_eV_per_atom": -0.581, "structure_is_from": "the Materials Project"}], "energy_above_that_mixture_meV_per_atom": 73}, "notes_on_the_results": {"notes": ["The crystal's relaxation moved far from the starting structure.", "The formation energy is relative to hcp Y (ferromagnetic in r²SCAN, unlike the real metal; the moments lower it by about 40 meV per atom), ferromagnetic bcc Fe, fcc Al and graphite."]}, "run_times": {"relaxation_and_ground_state": ["r²SCAN single point, 8 runs (7 atoms): from 10 s (360 k-points, light settings) to 43 s (360 k-points, spin-polarised, light settings) on 4 vCPUs (AMD EPYC), summing to 3.5 min.", "r²SCAN single point, 35 runs (spin-polarised): from 10 s (7 atoms, 360 k-points, light settings) to 31 s (28 atoms, 120 k-points, light settings) on 16 vCPUs, summing to 9.7 min.", "r²SCAN relaxation, 11 runs: from 11 s (7 atoms, 360 k-points, 5 steps) to 50 s (7 atoms, 360 k-points, spin-polarised, 12 steps) on 16 vCPUs (AMD EPYC), summing to 4.6 min.", "r²SCAN single point with band energies (14 atoms, 384 k-points, bands at 266 k-points, spin-polarised): 52 s on 16 vCPUs (AMD EPYC).", "Together these used 4.3 vCPU-hours."]}}